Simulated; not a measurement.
{"formula": "Ta4Mo", "space_group": "I4/mmm", "property": "relaxed structure and formation energy", "method": {"name": "r²SCAN", "program": "dft", "known_error": "On alloys and other crystals with few anions or none in our tests, it missed measured formation enthalpies by 0.05 eV per atom and volumes by 1.5% on average. Its competing phases and elements may have used any of our builds. Put on one zero, their energies agreed within 0.13 meV per atom in nine of ten, but about one magnetic run in fifty ended in another state."}, "notes": ["A learned potential took the relaxation's first steps, and DFT finished it. No distortion of lower symmetry was looked for, except any that an order of spins or orbitals brings, so the crystal may be unstable against one.", "The values with spin–orbit coupling rest on a further run, with no atom moved. All the others leave it out.", "The hull is built from a list of measured and predicted phases of these elements, in the same method. Most of those were relaxed by a learned potential and then loosely by DFT, which in a few left the potential's cell as it was.", "In our tests the cohesive energies of 22 transition metals missed by 0.4 eV per atom on average, and a compound carries its elements' errors in proportion.", "The states at the Fermi level are averaged over about 0.1 eV.", "A label such as Ta1 counts that element's sites, in the structure's order.", "The formation energy is relative to bcc Ta and bcc Mo."], "values": {"formation_energy_eV_per_atom": -0.082, "energy_above_hull_meV_per_atom": 20, "cohesive_energy_eV_per_atom": 7.57, "band_gap_eV": 0.0, "states_at_fermi_level_per_eV_per_atom": 1.08, "unenhanced_sommerfeld_coefficient_mJ_per_K2_per_mol_of_atoms": 2.56, "density_g_per_cm3": 15.58, "volume_Å3_per_atom": 17.47, "magnetic_order": "none", "formation_energy_with_spin_orbit_eV_per_atom": -0.087, "band_gap_with_spin_orbit_eV": 0.0, "states_at_fermi_level_with_spin_orbit_per_eV_per_atom": 1.09, "dimensions_of_bonding": 3, "is_polar": false, "nearest_neighbours_Å": {"Ta–Mo": 2.79, "Ta–Ta": 2.84}, "neighbours": {"Ta1": "13 Ta (8 at 2.84 to 2.87 and 5 at 3.26 to 3.39 Å) and 1 Mo at 3.28 Å", "Ta2": "4 Mo at 2.79 Å and 10 Ta at 2.87 to 3.39 Å", "Mo": "10 Ta (8 at 2.79 and 2 at 3.28 Å) and 4 Mo at 3.26 Å"}, "lowest_mixture_of_other_formulas": [{"formula": "Ta5Mo2", "space_group": "C2/m", "share_of_atoms": 0.7, "formation_energy_eV_per_atom": -0.141, "structure_is_from": "Alexandria"}, {"formula": "Ta", "space_group": "P-42_1m", "share_of_atoms": 0.3, "formation_energy_eV_per_atom": -0.01, "lies_below_the_elements_reference": true, "structure_is_from": "the Materials Project"}], "energy_above_that_mixture_meV_per_atom": 20}, "structure": {"cell": {"a": 3.256, "c": 16.481}, "sites": [["Ta", "4e", 0, 0, 0.1993], ["Ta", "4e", 0, 0, 0.4047], ["Mo", "2a", 0, 0, 0]], "relaxed_in": "r²SCAN", "before_relaxation": {"source": "a calculated one from the Alexandria database", "space_group": "I4/mmm", "cell": {"a": 3.268, "c": 16.565}, "sites": [["Ta", "4e", 0, 0, 0.1997], ["Ta", "4e", 0, 0, 0.4044], ["Mo", "2a", 0, 0, 0]]}}, "notes_on_the_results": {"notes": ["Another structure of this formula, one from Alexandria in space group I4/m, lies 19 meV per atom below the crystal. That structure has a formation energy of −0.101 eV per atom and 17.5 Å³ per atom, and is listed with 5 atoms in its primitive cell. On its own mesh of k-points, that structure's gap is zero in r²SCAN.", "No lower state came from starting with parallel or opposed spins."]}, "run_times": {"relaxation_and_ground_state": ["The learned potential PET-MAD, first guess at the structure, which DFT may not use (5 atoms): 13 s on 4 vCPUs (AMD EPYC).", "r²SCAN single point, 15 runs: from 7 s (5 atoms, 100 k-points, spin-polarised) to 30 s (10 atoms, 256 k-points, spin-polarised, light settings) on 4 vCPUs (AMD EPYC), summing to 3.2 min.", "r²SCAN single point (10 atoms, 288 k-points, spin-polarised, light settings): 11 s on 16 vCPUs (AMD EPYC).", "r²SCAN relaxation (5 atoms, 512 k-points, 6 steps): 10 s on 4 vCPUs (AMD EPYC).", "r²SCAN single point with band energies (5 atoms, 576 k-points, bands at 218 k-points): 13 s on 4 vCPUs (AMD EPYC).", "r²SCAN single point with density of states (5 atoms, 243 k-points, 1,944-point k-mesh for the density of states): 11 s on 4 vCPUs (AMD EPYC).", "r²SCAN+SOC single point with density of states (5 atoms, 243 k-points, 1,944-point k-mesh for the density of states): 16 s on 16 vCPUs (AMD EPYC).", "Together these used 23 vCPU-minutes."]}}